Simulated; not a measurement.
{"formula": "Zn(NH3)CO3", "space_group": "Pna2_1", "property": "band gap under pressure", "method": {"name": "r²SCAN+rVV10, from cells of slightly less and more volume with the shape and atoms relaxed, at 0 K", "program": "dft", "known_error": "In our tests of r²SCAN on nine mostly stiff crystals without moments, the gap's dE/d ln V was on average 1.0 eV from the measured one and its dE/dP 7 meV per GPa, though a soft crystal's error per GPa can be many times that."}, "notes": ["The remaining notes are on the crystal's structure and ground state.", "The gap in r²SCAN+rVV10 is typically 20 to 30% too narrow, by our tests."], "values": {"gap_slope_with_pressure_meV_per_GPa": 64.4, "gap_slope_with_log_volume_eV": -1.46, "least_direct_gap_slope_with_log_volume_eV": -1.46, "hydrostatic_bulk_modulus_GPa": 22.6}, "structure": {"cell": {"a": 9.197, "b": 7.544, "c": 5.256}, "sites": [["Zn", "4a", 0.1426, 0.1825, 0], ["C", "4a", 0.122, 0.8616, 0.2578], ["O", "4a", 0.0148, 0.1065, 0.7241], ["O", "4a", 0.1606, 0.7188, 0.3731], ["O", "4a", 0.218, 0.9687, 0.1745], ["N", "4a", 0.0607, 0.3455, 0.2605], ["H", "4a", 0.0446, 0.6304, 0.7112], ["H", "4a", 0.0612, 0.2818, 0.4321], ["H", "4a", 0.11, 0.4654, 0.2861]], "relaxed_in": "r²SCAN+rVV10", "starting_structure": "a calculated one from the Materials Project"}, "ground_state": {"method": "r²SCAN+rVV10", "program": "dft", "energy_above_hull_meV_per_atom": 3, "band_gap_eV": 4.32, "magnetic_order": "none"}, "notes_on_the_results": {"notes": ["With 2% less and more volume (steps of 0.02 in ln V), and the shape and atoms relaxed, the pressure changes by +0.47 and −0.44 GPa, which is a bulk modulus of 22.6 GPa. Each 1% of volume changes a by 0.35%, b by −0.07% and c by 0.73%.", "The r²SCAN+rVV10 gap changes by +31 meV when squeezed and by −28 meV when stretched, so dE/d ln V is −1.46 eV and dE/dP is 64.4 meV per GPa.", "The gap stays direct, so the least direct gap has nearly the same slope."]}, "run_times": {"this_property": ["r²SCAN+rVV10 relaxation in a fixed cell, 8 runs (36 atoms, 120 k-points): from 25 s (2 steps) to 58 s (7 steps) on 16 vCPUs (AMD EPYC), summing to 5.4 min.", "r²SCAN+rVV10 single point with band energies, 3 runs (36 atoms, 45 k-points): from 11 s (bands at 27 k-points) to 15 s (bands at 28 k-points) on 16 vCPUs (AMD EPYC), summing to 38 s.", "Together these used 96 vCPU-minutes."]}}